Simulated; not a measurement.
{"formula": "Ba2BiPuO6", "space_group": "C2/m", "property": "refractive index and optical absorption", "method": {"name": "r²SCAN by independent particles, moved to HSE06's gap, without excitons, local fields, phonons or spin–orbit coupling", "program": "dft", "known_error": "We have no test on magnets, and in our tests on 54 other crystals with direct gaps over 1.2 eV, it missed the refractive index measured below the gap by 3% on average."}, "notes": ["In a magnet one shift for all transitions is crude, and those within an ion's own shell, which colour many such crystals, are missing. With Bi and Pu, spin–orbit coupling could lower the edge by anything from almost nothing to about 1.2 eV, and no value from this spectrum is corrected for that. If p, d or f levels of Bi and Pu form a band edge, spin–orbit coupling mixes them, which can brighten a weak or forbidden transition, though not one that parity forbids, and can shrink the spread between polarisations. r²SCAN misplaces the f levels of Pu, so the transitions from or to them are unreliable.", "Spin–orbit coupling, which is left out, splits a partly filled f shell, and may change the gap and this spectrum markedly.", "The onsets share the error of HSE06's gap. We have no test on such magnets, and in our tests on four magnetic dioxides of actinides HSE06 missed the measured gap by 0.3 eV on average.", "The remaining notes are on the crystal's structure and ground state.", "A partly filled 5f shell has several states in r²SCAN, and a calculation can end in one that is up to 0.1 eV per atom above the lowest, with another gap and another ranking of the magnetic orders.", "r²SCAN puts the filled 5f levels of plutonium too high and the empty ones too low, so the real gap may be much wider than r²SCAN's, as it was by 1.5 to 2 eV in our tests of three dioxides.", "With spin–orbit coupling a gap in r²SCAN is usually too narrow, so it needn't be nearer the real one than the gap without.", "r²SCAN can choose the wrong magnetic order, or give one to a crystal that really has none."], "caution": "The crystal's structure or ground state is in some doubt; see the notes after the results.", "structure": {"cell": {"a": 10.717, "b": 6.192, "c": 6.259, "beta": 125.49}, "sites": [["Ba", "4i", 0.2497, 0, 0.7407], ["Bi", "2a", 0, 0, 0], ["Pu", "2d", 0, 0.5, 0.5], ["O", "4i", 0.2618, 0, 0.1808], ["O", "8j", 0.0456, 0.2591, 0.307]], "relaxed_in": "r²SCAN", "starting_structure": "a calculated one, made by putting other elements into a structure from the Materials Project or the Crystallography Open Database and relaxing it with the learned potential PET-OMat"}, "values": {"refractive_index_at_long_wavelengths": 2.33, "electronic_permittivity": 5.43, "refractive_index_at_589_nm": 2.51, "refractive_index_at_589_nm_by_polarisation": {"at 22° from b": 2.49, "at 26° from a": 2.52, "at 18° from c": 2.53}, "birefringence_at_long_wavelengths": 0.03, "birefringence_at_589_nm": 0.042, "abbe_number": null, "onset_of_direct_absorption_at_1_per_μm_eV": 2.9, "onset_above_band_gap_eV": 0.52, "onset_of_direct_absorption_at_10_per_μm_eV": 3.08, "direct_absorption_at_589_nm_per_μm": 0, "efficiency_of_an_ideal_solar_cell_0.5_μm_thick_by_direct_absorption_percent": 8.0}, "ground_state": {"method": "r²SCAN", "program": "dft", "energy_above_hull_meV_per_atom": 0, "magnetic_order": "antiferromagnetic"}, "notes_on_the_results": {"notes": ["Every transition is moved up by 1.04 eV, which makes the least direct gap 2.41 eV, as in HSE06. The band gap in HSE06 is 2.38 eV, and without phonons nothing is absorbed between the two.", "The transition across r²SCAN's least direct gap is forbidden or nearly so: its Kane energy 2|p|²/m is under 0.01 eV. The first transition at that point whose mean Kane energy is 1 eV or more lies 0.95 eV higher.", "Direct absorption that is under 1 per μm, but can still matter in a thick piece, begins at the least direct gap of 2.41 eV.", "Some polarisation reaches 1 per μm at 2.48 eV, and at 2.98 eV all of them do, a spread of 0.50 eV. The first polarisation lies at 44° from a and the last at 36° from b, 74° apart. In between, the strongest absorption falls back to 0.94 per μm, at 2.78 eV.", "Up to 9 eV, the mean ε₂, smoothed by 0.1 eV, has peaks of 8.8 at 3.4 eV, 3.8 at 4.5 eV, 6.8 at 5.9 eV and 4.9 at 7.3 eV.", "The mean index rises by 0.2101 from 656 to 486 nm, for an Abbe number of 7.2, which doesn't count, since the crystal absorbs at or near those wavelengths.", "Sunlight (AM1.5G) offers 7.7 mA/cm² above the band gap of 2.38 eV, of which a film 500 nm thick on a mirror, with no reflection at its front, absorbs 4.2. With only the radiative loss of a perfect absorber with that gap, a film's efficiency would be 8.0%.", "The remaining notes are on the crystal's structure and ground state.", "The ground state's moments on plutonium are the spins alone, without the orbital moments that spin–orbit coupling brings. The real moments on plutonium, and their order, may be quite different, or they may vanish."]}, "run_times": {"this_property": ["HSE06 single point with band energies, with its SCF unconverged, 3 runs (20 atoms, 24 k-points, bands at 4 k-points, spin-polarised): 78 s to 2.8 min each on 16 vCPUs (AMD EPYC), summing to 6.7 min.", "PBEsol+U single point, 2 runs (20 atoms, 12 k-points, spin-polarised): 16 to 33 s each on 4 vCPUs (AMD EPYC).", "PBEsol+U search for the lowest filling of the orbitals (20 atoms, 12 k-points, spin-polarised, light settings): 79 s on 4 vCPUs (AMD EPYC).", "HSE06 single point with band energies (20 atoms, 24 k-points, bands at 4 k-points, spin-polarised): 52 min on 16 vCPUs (AMD EPYC).", "r²SCAN single point with independent-particle optics, 2 runs (20 atoms, 108 k-points, spin-polarised): 8.1 min (1 k-point for the optics, 71 empty bands) and 38 min (113 empty bands, k·p interpolation between the k-points) on 16 vCPUs (AMD EPYC).", "Together these used 28 vCPU-hours."]}}